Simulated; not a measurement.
{"formula": "Al6C3N2", "space_group": "R-3m", "property": "vacancy", "of": {"defect": "N vacancy", "charge": 0}, "method": {"name": "r²SCAN supercell, relaxed in a fixed cell", "program": "dft", "known_error": "In 25 pure metals the vacancy's energy was 0.3 eV from the measured one on average and up to 1.1 eV off; no alloy or metallic compound was checked, and of magnetic compounds only two oxides, whose O vacancies were 0.3 and 0.9 eV too high."}, "notes": ["It is in a supercell of 99 atoms that repeats every 9.8 Å.", "Its cell was run without spin, so no moment was looked for. The defect shifts the Fermi level of so small a cell, so the energy can lie 0.5 eV above a lone defect's.", "In the compound the chemical potential of N is at most its element's, and wherever it is lower, the vacancy costs less by as much."], "caution": "The crystal's structure or ground state is in some doubt; see the notes after the results.", "structure": {"cell": {"a": 3.257, "c": 40.257}, "sites": [["Al", "6c", 0, 0, 0.0873], ["Al", "6c", 0, 0, 0.1893], ["Al", "6c", 0, 0, 0.3087], ["C", "3a", 0, 0, 0], ["C", "6c", 0, 0, 0.1349], ["N", "6c", 0, 0, 0.2636]], "relaxed_in": "r²SCAN", "starting_structure": "a measured one from the Crystallography Open Database"}, "values": {"formation_energy_with_its_atom_put_in_its_element_eV": 4.59, "the_same_with_no_atom_moved_eV": 5.21, "element_as": "N₂ molecules", "change_of_net_moment_muB": null}, "ground_state": {"method": "r²SCAN", "program": "dft", "energy_above_hull_meV_per_atom": 101, "magnetic_order": "none"}, "notes_on_the_results": {"notes": ["Relaxing moves the nearest atoms: 4 Al by between 0.16 Å inwards and 0.21 Å outwards.", "A learned potential (PET-OMat) gave DFT its first guess, and found no other low minimum by pushing the atoms around this vacancy.", "The remaining notes are on the crystal's structure and ground state.", "The ground state's bands, in r²SCAN, touch or overlap only slightly, and that functional can close a real gap."]}, "run_times": {"this_property": ["The learned potential PET-OMat, relaxations of a supercell with a vacancy (98 atoms, 1 defect position): 66 s on 16 vCPUs (AMD EPYC).", "r²SCAN relaxation in a fixed cell, 2 runs (15 k-points, 5 steps): 34 s (98 atoms) and 56 s (99 atoms) on 16 vCPUs (AMD EPYC).", "r²SCAN single point, 2 runs (11 atoms): 5 s (135 k-points) and 24 s (1,215 k-points) on 4 vCPUs (Intel Xeon Platinum 8488C).", "r²SCAN single point, 2 runs (98 atoms): 21 s (15 k-points) and 2.0 min (135 k-points) on 16 vCPUs (AMD EPYC).", "Together these used 82 vCPU-minutes.", "Its runs, timed or not, include those on the perfect crystal, but not any shared ones behind its element's energy."]}}